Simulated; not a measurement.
{"formula": "Pd9Cu2Sb", "space_group": "P4/mmm", "property": "orbital make-up of the electronic states", "method": {"name": "r²SCAN, with Löwdin's projections of the states", "program": "our DFT code", "known_error": "In our tests on 61 crystals, our DFT code and VASP agreed within 0.05 eV on a centre and 1 point on a share nine times in ten, but another choice of orbitals often changes a share by 10 to 60% of itself, and typically moves a centre by 0.1 eV, or by 0.3 for an early metal's d and 0.7 for a metal's p."}, "notes": ["Our DFT code projects the states on free atoms' orbitals, made orthogonal by Löwdin's method, and our own script averages over energy, so counts and shares are approximate.", "A shell's centre is the mean energy of the middle 80% of its filled states, over all its element's atoms, and its marks are the means around their 10% and 90% points. Its count includes its share of the bonds, so a formally empty shell has one too.", "Energies are from the Fermi level, and states are counted down to −12 eV, or −17 for Sb 5s and Sb 5p. A shell may have gaps between its marks, so its centre is a mean and needn't be a level. Weight in a distant band can pull a mark far out, and the centre too.", "Densities of states are of both spins, and are converged to about 5%, except beside narrow peaks and in dips. Those at the Fermi level are averaged over about 0.1 eV, so beside a steep edge they take in its tail.", "The rest of the states lies in shells that aren't named, such as most elements' outer s, or in no orbital, as between the atoms. Most metals' empty p shells aren't projected on, so their neighbours' counts and shares take in part of that weight.", "These states are calculated without spin–orbit coupling, which would split Sb 5p."], "structure": {"cell": {"a": 3.979, "c": 11.25}, "sites": [["Pd", "1a", 0, 0, 0], ["Pd", "2e", 0, 0.5, 0.5], ["Pd", "2g", 0, 0, 0.3386], ["Pd", "4i", 0, 0.5, 0.1755], ["Cu", "2h", 0.5, 0.5, 0.3409], ["Sb", "1c", 0.5, 0.5, 0]], "relaxed_in": "r²SCAN", "starting_structure": "a calculated one from the Alexandria database"}, "values": {"filled_shells": {"Pd 4d": {"electrons_per_atom": 9.4, "centre_eV": -2.71, "lower_mark_eV": -4.7, "upper_mark_eV": -0.7}, "Cu 3d": {"electrons_per_atom": 9.8, "centre_eV": -2.09, "lower_mark_eV": -3.6, "upper_mark_eV": -0.9}, "Sb 5s": {"electrons_per_atom": 1.6, "centre_eV": -9.97, "lower_mark_eV": -11.6, "upper_mark_eV": -1.5}, "Sb 5p": {"electrons_per_atom": 3.0, "centre_eV": -4.99, "lower_mark_eV": -6.5, "upper_mark_eV": -1.6}}, "states_at_the_fermi_level_per_eV_per_atom": 0.78, "mean_states_per_eV_per_atom_in_ranges_from_the_fermi_level": {"−1.5 to 0 eV": 1.57, "−0.3 to 0 eV": 0.9, "0 to 0.3 eV": 0.67, "0 to 1.5 eV": 0.37}, "shares_at_the_fermi_level_percent": {"Pd 4d": 85, "Cu 3d": 3, "Sb 5p": 3, "the rest": 8}, "states_at_the_fermi_level_per_eV_per_atom_of_its_element": {"Pd 4d": 0.89, "Cu 3d": 0.16, "Sb 5s": 0.037, "Sb 5p": 0.3}}, "ground_state": {"method": "r²SCAN", "program": "our DFT code", "energy_above_hull_meV_per_atom": 38, "magnetic_order": "none"}, "notes_on_the_results": {"notes": ["Within 1.5 eV of the Fermi level the density of states, per eV and atom and averaged over about 0.1 eV, is highest (2.30) at −0.75 eV. Within 1.5 eV of the Fermi level it is lowest (0.23) at +1.25 eV."]}, "run_times": {"this_property": ["Our DFT code, r²SCAN single point with density of states (12 atoms, 324 k-points, 1,734-point k-mesh for the density of states): 38 s on 16 vCPUs (Intel Xeon)."]}}